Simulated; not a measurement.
{"formula": "HfSiO4", "space_group": "I4_1/amd", "property": "shifts of the vibrations at Γ with pressure", "method": {"name": "harmonic modes at Γ, from force constants by perturbation theory in r²SCAN, in cells with 2% less and more volume, with the shape and atoms relaxed", "program": "The DFT code, with our own scripts for the modes and their slopes", "known_error": "In our tests on 14 insulators without moments, half of 62 measured slopes, all under 10 cm⁻¹ per GPa, were met within 0.4, and nine in ten within 1.1."}, "notes": ["A Grüneisen parameter is −d ln ν/d ln V, and a slope is that times the frequency over the bulk modulus, both at zero pressure and 0 K.", "In our tests, two codes' Grüneisen parameters differed by up to 0.15 for lines above 170 cm⁻¹, and mostly by up to 0.4 for those from 90 to 150, and none under 90 was compared. For a line near 90 cm⁻¹ that pressure softens fast, they were −5.9 and −4.4.", "Polar modes are taken at their transverse frequencies.", "The values leave out spin–orbit coupling.", "The remaining notes are on the crystal's structure and ground state.", "The gap in r²SCAN is typically 20 to 30% too narrow, by our tests."], "structure": {"origin_choice": 2, "cell": {"a": 6.582, "c": 5.971}, "sites": [["Hf", "4a", 0, 0.75, 0.125], ["Si", "4b", 0, 0.25, 0.375], ["O", "16h", 0, 0.0654, 0.1949]], "relaxed_in": "r²SCAN", "starting_structure": "a measured one from the Crystallography Open Database"}, "values": {"highest_mode_slope_cm-1_per_GPa": 5.7, "highest_mode_gruneisen_parameter": 1.29, "least_gruneisen_parameter_of_modes_from_50_cm-1": -5.4, "modes": [{"frequency_cm-1": 144, "symmetry": "B1u", "allowed_in": "neither Raman nor infrared", "gruneisen_parameter": -5.4, "slope_cm-1_per_GPa": -3.3, "kinetic_energy_and_motion": "O 100%; turns SiO₄ groups"}, {"frequency_cm-1": 154, "symmetry": "B1g", "allowed_in": "Raman", "gruneisen_parameter": 1.8, "slope_cm-1_per_GPa": 1.2, "kinetic_energy_and_motion": "Hf 99%"}, {"frequency_cm-1": 344, "symmetry": "Eg", "allowed_in": "Raman", "gruneisen_parameter": 2.91, "slope_cm-1_per_GPa": 4.2, "kinetic_energy_and_motion": "O 61%, Si 28%; shifts SiO₄ groups"}, {"frequency_cm-1": 398, "symmetry": "B1g", "allowed_in": "Raman", "gruneisen_parameter": 1.05, "slope_cm-1_per_GPa": 1.8, "kinetic_energy_and_motion": "O 67%, Si 32%; shifts SiO₄ groups"}, {"frequency_cm-1": 443, "symmetry": "A1g", "allowed_in": "Raman", "gruneisen_parameter": 0.75, "slope_cm-1_per_GPa": 1.4, "kinetic_energy_and_motion": "O 100%; bends SiO₄ groups"}, {"frequency_cm-1": 545, "symmetry": "Eg", "allowed_in": "Raman", "gruneisen_parameter": 0.29, "slope_cm-1_per_GPa": 0.7, "kinetic_energy_and_motion": "O 74%, Si 25%; bends SiO₄ groups"}, {"frequency_cm-1": 641, "symmetry": "B1g", "allowed_in": "Raman", "gruneisen_parameter": 0.79, "slope_cm-1_per_GPa": 2.2, "kinetic_energy_and_motion": "O 67%, Si 32%; bends SiO₄ groups"}, {"frequency_cm-1": 935, "symmetry": "Eg", "allowed_in": "Raman", "gruneisen_parameter": 1.31, "slope_cm-1_per_GPa": 5.2, "kinetic_energy_and_motion": "O 67%, Si 33%; stretches Si–O antisymmetrically"}, {"frequency_cm-1": 982, "symmetry": "A1g", "allowed_in": "Raman", "gruneisen_parameter": 1.23, "slope_cm-1_per_GPa": 5.1, "kinetic_energy_and_motion": "O 100%; stretches Si–O symmetrically"}, {"frequency_cm-1": 1026, "symmetry": "B1g", "allowed_in": "Raman", "gruneisen_parameter": 1.29, "slope_cm-1_per_GPa": 5.7, "kinetic_energy_and_motion": "O 66%, Si 34%; stretches Si–O antisymmetrically"}], "other_modes_as_cm-1_and_gruneisen_parameter": [[166, 0.8], [211, -0.94], [246, 2.25], [260, -0.77], [269, -0.82], [288, 1.36], [380, 0.96], [415, 0.25], [429, 0.14], [570, 0.79], [599, 0.83], [878, 1.44], [951, 1.3], [989, 1.34]], "bulk_modulus_GPa": 235, "percent_change_of_axes_for_1_percent_of_volume": {"a": 0.39, "c": 0.22}}, "measured": ["The measured highest Raman-active phonon that isn't an LO mode is 1022 cm⁻¹, at room temperature, by Raman spectroscopy, on a powder (Manoun et al., American Mineralogist, 2006).", "A measured frequency includes anharmonicity, which a harmonic one leaves out, and a mode that the measurement doesn't see can lie higher."], "ground_state": {"method": "r²SCAN", "program": "dft", "energy_above_hull_meV_per_atom": 0, "magnetic_order": "none"}, "notes_on_the_results": {"notes": ["A separate calculation of its harmonic spectrum, by frozen waves, found no imaginary mode at its own wavevectors."]}, "run_times": {"this_property": ["r²SCAN relaxation in a fixed cell, 5 runs (12 atoms, 7×7×7 k-mesh): from 4 s (1 step) to 27 s (4 steps) on 16 vCPUs (AMD EPYC), summing to 72 s.", "r²SCAN DFPT Γ-point phonons with their ground state, 3 runs (12 atoms, 4×4×4 k-mesh): 36 to 99 s each on 16 vCPUs (AMD EPYC), summing to 3.7 min.", "Together these used 78 vCPU-minutes."]}}